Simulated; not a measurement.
{"formula": "MoNiIr2", "space_group": "I4/mmm", "property": "Bader charges", "method": {"name": "r²SCAN, with Bader's analysis of the density", "program": "our DFT code", "known_error": "In our tests on over 100 crystals, our DFT code's and VASP's mean charges of an element differed by 0.01 e in the median, and by about 0.3 e at most, in perchlorates, where our DFT code's match a calculation with all the electrons."}, "notes": ["A Bader charge is not an oxidation state: in a salt it's usually smaller, and in an alloy it also counts how the atoms share the space.", "Our own script averages the atoms' charges, and gives any maximum of the density on a bond between two like atoms of a non-metal or metalloid to those atoms.", "Electrons between the atoms, as in an electride, count as an atom's unless the density has a maximum there.", "The values leave out spin–orbit coupling."], "caution": "The crystal's structure or ground state is in some doubt; see the notes after the results.", "values": {"mean_charges_e": {"Mo": 1.14, "Ni": 0.09, "Ir": -0.62}, "mean_basin_volumes_Å3": {"Mo": 11.9, "Ni": 10.3, "Ir": 16.2}}, "structure": {"cell": {"a": 3.839, "c": 7.406}, "sites": [["Mo", "2a", 0, 0, 0], ["Ni", "2b", 0, 0, 0.5], ["Ir", "4d", 0, 0.5, 0.25]], "relaxed_in": "r²SCAN", "starting_structure": "a calculated one from the Alexandria database"}, "ground_state": {"method": "r²SCAN", "program": "our DFT code", "energy_above_hull_meV_per_atom": 50, "magnetic_order": "ferromagnetic", "kind_of_order_is_decided_in_this_method": false}, "notes_on_the_results": {"notes": ["The remaining notes are on the crystal's structure and ground state.", "The magnetic order is undecided, since the lowest states are too close to rank with confidence. DFT often gives a metal weak moments that the real one lacks, so this one's may not be real.", "The moments vanish in a run with spin–orbit coupling, so the magnetic order that is given may exist only without it."]}, "run_times": {"this_property": ["Our DFT code, r²SCAN single point with Bader charges (4 atoms, 3,888 k-points, spin-polarised): 2.1 min on 4 vCPUs (Intel Xeon)."]}}